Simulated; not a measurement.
{"film": "amorphous In–Ga–Zn oxide (In:Ga:Zn = 5:1:3)", "defect": "one added H", "method": "Plane-wave PAW DFT in VASP 6.6.1, with the potentials In_d, Ga_d_GW, Zn, O and H, at 450 eV, in a periodic amorphous cell of about 72 metal atoms, made self-consistent at the one k-point (¼, ¼, ¼). Each run begins with a rough one in PBEsol, which in a charged cell gives a BRMIX warning, as it starts from neutral atoms. Every run is a single point at a structure that r²SCAN relaxed in our DFT code, in a cell that a learned potential had quenched. A defect's structure is a minimum from a search about one site. It needn't be the lowest there, nor its charge the stable one. The cell has one defect for about 100 O, and a uniform background cancels any charge. Its O are matched to the perfect film's by the least movement, which also names any vacant site, and a distance from the defect is from the nearest of that site and its H. r²SCAN and LAK are meta-GGAs, and HSE06 is a screened hybrid. A quadrupole coupling, as NMR sees it, is C_Q = eQV_zz/h, where V_zz is the largest principal value in size of the electric field gradient at the nucleus, with the atoms at rest and no spin. η is that tensor's asymmetry, from 0 to 1, and near 1 the sign of C_Q means little. Q is 2.85783 for ²H, −25.58 for ¹⁷O, 772 for ¹¹⁵In, 107 for ⁷¹Ga and 122 for ⁶⁷Zn, in mb (Pyykkö, Mol. Phys. 116, 1328, 2018), the last good to 8%. The cores are frozen, so their polarisation is left out. The atoms described are any H, any hydroxyl's O, the nearest metal to any H on metal and, where electrons are trapped, the nearby metal or pair of metals whose spheres gain most s electrons in r²SCAN. Beside an H, those must also match the metals that hold the electrons in our DFT code. If that leaves no O or no metal, the most changed one is added, which is that within 4 Å whose 1s level the defect moves most, up or down. In, Ga and Zn count as bonded to O within 2.65, 2.35 and 2.5 Å, and to H within 2.45, 2.2 and 2.25, and H to O within 1.3.", "film's_making": "The film is modelled by 6 cubic, periodic and stoichiometric cells of 168 atoms, with no surface and no hydrogen of their own. A learned potential cooled each from a melt, at 10 K/ps from 1,900 to 700 K, at no pressure. 2 more of this film's cells were dropped for beginning to crystallise. r²SCAN relaxed the cells to zero pressure, though a cube keeps a shear stress of about 1 GPa, and aged them: it put a vacancy (neutral, and +2) or a proton at each O, or a hydride beside each metal atom, relaxed, undid that and relaxed again, and kept any form that was over 0.04 eV lower with no O–O or metal–metal bond. A wider search can still find lower ones. A sputtered or ALD film isn't made so, and its structure may differ.", "known_errors": "Against PySCF's r²SCAN with all electrons in 11 small molecules, the gradients at In, Ga and Zn were on average 10 to 12% too small with the usual potentials, and 2 to 4% with semicore ones, which free the next s and p shells. With either they were about 4% too small at O, and 3% too large at H. In four cells of amorphous InGaZnO₄, semicore potentials raised In's by 10%, Ga's by 9% and Zn's by 4%. No value here is corrected for that. In five defects' cells with the usual potentials, a cutoff of 600 eV or four k-points moved an element's in r²SCAN by under 1% on average. No larger cell was tried, and no second code has repeated a film.", "lab_check": "Against seven measured couplings of Zn, Ga and O in crystalline oxides and hydroxides, r²SCAN's median miss was 20%, which misses our bar of 15%, LAK's 20% and HSE06's 18%. r²SCAN's were 20 to 26% too small at three Ga, 43% at the one Zn, and up to 17% too large at three O. With semicore potentials, which we tried afterwards, its median miss was 18%. We found none at In or H, or in a film.", "series": "Quadrupole couplings: added H atoms in amorphous In–Ga–Zn oxide (In:Ga:Zn = 5:1:3)", "cell": {"name": "cell 2, site 94", "atoms_with_no_defect": "In40 Ga8 Zn24 O96", "side_Å": 12.97, "film's_density_g/cm³": 6.31}, "charge": "−1", "hydrogen_is": "a hydroxyl", "atoms_within_4_Å_of_the_defect_or_described_below,_by_their_numbers_in_this_cell,_xyz_in_Å": "H 168: 0.00 0.00 0.00; O 119: -0.25 0.75 0.57; O 94: -0.96 -1.57 -1.11; Zn 71: 0.99 2.34 0.32; In 9: -2.35 1.16 -0.26; O 81: 1.91 -1.04 1.60; O 165: -0.23 1.49 -2.27; O 114: 2.30 -0.67 -1.69; Zn 62: -1.62 -2.02 1.42; In 36: 0.83 0.30 2.82; O 77: -2.90 -0.60 0.75; In 29: 3.16 -0.15 0.17; In 6: -1.05 -0.34 -2.98; O 123: 2.55 1.78 -0.72; O 90: -0.94 -1.01 2.89; O 82: 1.59 2.12 2.16; In 38: 1.81 1.11 -2.77; In 4: -0.09 -3.41 -1.00; O 166: -3.03 -0.09 -1.94; O 76: -2.18 2.27 1.82; Zn 54: -2.17 0.58 2.85; O 87: -0.37 -3.51 1.23; In 33: -3.22 -1.93 -0.96; In 8: 1.59 -3.04 1.85; O 137: 2.04 -3.34 -0.56; In 35: -1.39 3.32 -1.68", "about_this_form": ["In r²SCAN this form's highest filled level lies over the conduction edge or within 0.3 eV of it, so in a larger cell the band may take its electrons.", "Its H is bonded as at charge +1, and metals nearby trap the two further electrons. Except in Ga-rich films with no In, such forms nearly always lie over their site's form at +1 in HSE06, even with the Fermi level at the conduction edge.", "The film doesn't go back once this defect is undone, so its changes include a lasting rearrangement."], "nuclei": [{"nucleus": "²H of atom 168", "is": "a hydroxyl's H", "neighbours_(and_how_many_O_each_metal_has)": "nearest O at 0.975 and 2.15 Å; its O has Zn at 2.02 Å (4 O), In at 2.30 Å (5 O), In at 2.55 Å (6 O)", "C_Q_MHz": {"r²SCAN": 0.272, "LAK": 0.272, "HSE06": 0.274}, "η": {"r²SCAN": 0.02, "LAK": 0.02, "HSE06": 0.01}}, {"nucleus": "¹⁷O of atom 119", "is": "a hydroxyl's O", "neighbours_(and_how_many_O_each_metal_has)": "Zn at 2.02 Å (4 O), In at 2.30 Å (5 O), In at 2.55 Å (6 O); H at 0.975 Å", "from_the_defect_Å": 0.97, "in_the_perfect_film": "Zn at 2.08 Å (4 O), In at 2.17 Å (6 O), In at 2.21 Å (5 O), In at 2.35 Å (6 O)", "moved_from_there_Å": 2.39, "in_the_perfect_film_in_r²SCAN": {"C_Q_MHz": -2.67, "η": 0.94}, "C_Q_MHz": {"r²SCAN": -5.77, "LAK": -6.12, "HSE06": -5.8}, "η": {"r²SCAN": 0.38, "LAK": 0.32, "HSE06": 0.39}}, {"nucleus": "¹¹⁵In of atom 35", "is": "a metal with a share of the trapped electrons", "neighbours": "O at 2.22, 2.22, 2.24 and 2.24 Å; nearest metal In at 2.75 Å", "from_the_defect_Å": 3.97, "in_the_perfect_film": "O at 2.02, 2.14, 2.15, 2.17 and 2.21 Å; nearest metal Zn at 3.01 Å", "moved_from_there_Å": 0.2, "s_electrons_gained_in_r²SCAN": 0.15, "in_the_perfect_film_in_r²SCAN": {"C_Q_MHz": -177, "η": 0.97}, "C_Q_MHz": {"r²SCAN": -152, "LAK": -165, "HSE06": -164}, "η": {"r²SCAN": 0.74, "LAK": 0.72, "HSE06": 0.78}}, {"nucleus": "¹¹⁵In of atom 9", "is": "a metal with a share of the trapped electrons", "neighbours": "O at 2.10, 2.21, 2.27, 2.30 and 2.36 Å; nearest metal In at 2.75 Å", "from_the_defect_Å": 2.64, "in_the_perfect_film": "O at 2.08, 2.09, 2.13, 2.13 and 2.17 Å; nearest metal Zn at 3.10 Å", "moved_from_there_Å": 1.02, "s_electrons_gained_in_r²SCAN": 0.05, "in_the_perfect_film_in_r²SCAN": {"C_Q_MHz": -216, "η": 1.0}, "C_Q_MHz": {"r²SCAN": -254, "LAK": -272, "HSE06": -274}, "η": {"r²SCAN": 0.63, "LAK": 0.58, "HSE06": 0.61}}], "other_atoms_within_4_Å": {"columns": "the atom (and its neighbours), its distance from the defect in Å, C_Q in MHz in the perfect film in r²SCAN, the same here in r²SCAN, LAK and HSE06, and η here in r²SCAN", "rows": ["O 94 (In3, was In3Zn) 2.15 4.04 3.50 3.27 3.71 0.79", "Zn 71 (4 O) 2.56 -22.6 -13.2 -13.5 -13.7 0.48", "O 81 (In3) 2.70 6.34 6.04 5.59 6.35 0.50", "O 165 (In3) 2.72 4.28 4.68 4.25 4.90 0.29", "O 114 (In3) 2.93 4.09 3.99 3.61 4.28 0.35", "Zn 62 (4 O, was 5 O) 2.96 20.5 33.5 34.2 33.7 0.21", "In 36 (6 O) 2.96 124 268 265 280 0.40", "O 77 (In2Zn2, was In2Zn3) 3.06 1.33 -1.73 -1.62 -1.85 0.37", "In 29 (5 O) 3.16 -177 -175 -173 -186 0.22", "In 6 (6 O) 3.17 207 180 178 192 0.74", "O 123 (In3Zn) 3.20 2.04 -2.27 -2.15 -2.35 0.72", "O 90 (In2Zn2) 3.20 2.04 1.84 1.73 1.98 0.33", "O 82 (In2Zn, was InZn2) 3.42 2.62 4.19 3.96 4.39 0.23", "In 38 (6 O) 3.48 -139 -160 -159 -174 0.28", "In 4 (6 O) 3.55 -280 -334 -332 -354 0.46", "O 166 (In3Zn) 3.60 0.78 2.50 2.39 2.52 0.59", "O 76 (InZn3) 3.63 -1.60 -2.49 -2.44 -2.59 0.55", "Zn 54 (4 O, was 5 O) 3.63 16.1 28.8 29.3 29.2 0.32", "O 87 (In3Zn) 3.73 2.78 3.01 2.90 3.13 0.33", "In 33 (6 O) 3.88 -126 -228 -226 -240 0.80", "In 8 (5 O) 3.90 279 250 248 264 0.28", "O 137 (In4) 3.95 2.86 3.11 2.98 3.24 0.82"]}, "run_times": ["r²SCAN ground state, with core levels and field gradients, in VASP, 2 runs (168 to 169 atoms): 553 to 593 s each on 16 vCPUs (Intel Xeon).", "LAK ground state, with core levels and field gradients, in VASP (169 atoms): 822 s on 16 vCPUs (AMD EPYC).", "HSE06 ground state, with core levels and field gradients, in VASP (169 atoms): 3,940 s on 16 vCPUs (AMD EPYC)."]}